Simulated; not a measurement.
{"formula": "HgIn2Se4", "space_group": "I-4", "property": "the band gap as a Kohn–Sham gap plus an explicit derivative discontinuity", "method": {"name": "the GLLB-SC potential, starting from the crystal as relaxed in r²SCAN+rVV10", "program": "GPAW 26.7.0", "run_in": "GLLB-SC", "in_general": "Kuisma and colleagues' potential (2010) models exact exchange, and jumps when an electron is added. It runs self-consistently on the ground state's structure, in any antiferromagnetic order, without spin–orbit coupling. Against measured gaps (Tran and Blaha's list, 2017), at measured cells, ours err by 0.35 eV without bias for 29 common s–p semiconductors. They average 0.8 eV too high for 19 wide-gap insulators, and 0.9 too low for four copper(I) compounds. GPAW gives the levels and the discontinuity, and our own scripts find the band edges. Any check in JDFTx uses pseudopotentials from an atomic solver of our own, since it can't read GPAW's files."}, "structure": {"cell": {"a": 5.877, "c": 11.575}, "sites": [["Hg", "2a", 0, 0, 0], ["In", "2b", 0, 0, 0.5], ["In", "2c", 0, 0.5, 0.25], ["Se", "8g", 0.2217, 0.2674, 0.639]], "relaxed_in": "r²SCAN+rVV10", "starting_structure": "a measured one from the Crystallography Open Database"}, "values": {"band_gap_in_GLLB-SC_in_eV": 1.41, "excess_of_the_least_direct_gap_over_the_band_gap_in_GLLB-SC_in_eV": 0}, "notes_on_the_results": {"notes": ["Band gap in GLLB-SC, by GPAW, on the structure that r²SCAN+rVV10 gave: 1.41 eV, direct, at Γ.", "The Kohn–Sham levels lie 0.97 eV apart, and the derivative discontinuity raises the empty ones by 0.44 eV.", "Band gap in r²SCAN+rVV10 itself, by our DFT code in the ground state: 1.00 eV, direct, at Γ."]}, "run_times": {"this_calculation": ["GPAW, GLLB-SC ground state and band-edge search (7 atoms, 5×5×5 k-mesh): 2.2 min on 16 vCPUs (AMD EPYC)."]}}